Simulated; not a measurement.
{"formula": "FePS", "space_group": "Pmn2_1", "property": "lattice thermal conductivity", "of": {"temperature_K": 300}, "method": {"name": "the phonons' Boltzmann equation with three-phonon, four-phonon and isotope scattering but none by electrons or spins, and wave-like tunnelling between branches, on forces from r²SCAN", "program": "The DFT code, phono3py 4.13 and FourPhonon 1.3, with our own scripts for the force constants", "known_error": "In our test on six metals, against the lattice's part in published calculations that have the electrons' scattering, three came within 15% and three were about 2 to 4 times too high, and four carbides and nitrides that we checked for their high values were 4 to 9 times too high."}, "notes": ["The conductivity is a mean over directions, for the perfect lattice as it is at 0 K, whether or not that survives to this temperature.", "The force constants were fitted to the forces in 118 randomly displaced supercells, without the long-range forces of Born charges, which need a gap.", "The forces are those of the antiferromagnetic state that was calculated, at 0 K. Heat that the spins carry is left out, and so is their scattering of phonons. That scattering would lower the lattice's part, above all where the spins are disordered.", "In r²SCAN the crystal has no gap, or one of under 0.1 eV. Heat that electrons carry, which is most of a good metal's, is left out, and so is their scattering of phonons. In our test, InAs, InSb and black phosphorus, whose calculated gaps are under 0.1 eV, came within 13% of their measured conductivities. Cu, TiC and θ-TaN came within 15% of the lattice's part in published calculations that have that scattering, but W was 4 times as high. Al was about 2 to 3.5 times as high as published even without it. TiN, HfN, TaC and NbC, which were checked for their high values, were 4 to 9 times as high as published lattice parts.", "The strongest bonds set the cubic forces' share, which says little of a loosely held atom.", "The carriers' medians are weighted by the heat that each mode carries, and that of the free path needn't be the product of the other two. These medians follow whichever modes still carry the heat, so more scattering can raise them.", "Branches are counted from the lowest at each wavevector.", "The phonons' mesh has 2,431 wavevectors, and a listed mode's share of the heat is that of all its equivalent wavevectors together. The modes nearest Γ also stand for the longer waves that the mesh misses, so their shares, and those of the lowest frequencies, depend on the mesh.", "The grains' walls are taken to scatter every phonon. The values by axis within one grain include tunnelling.", "The crystal is taken as perfectly ordered, and any mixing of its elements on one kind of site, as in a solid solution, would usually lower the conductivity, and greatly if their masses differ widely.", "The heat capacity and the diffusivity too are the vibrations' alone.", "The supercells' electrons are smeared by 0.2 eV, which weakens any anomaly that comes from the Fermi surface.", "Wavevectors q are in the reciprocal axes of the conventional cell.", "The remaining notes are on the crystal's structure and ground state.", "r²SCAN can give a metal moments that are too large, or that the real one lacks, and can choose the wrong order."], "values": {"conductivity_W_per_m_K": 44, "conductivity_by_axis_W_per_m_K": {"a": 40, "b": 48, "c": 44}, "isotopically_pure_conductivity_W_per_m_K": 46, "conductivity_in_100_nm_grains_W_per_m_K": 26, "conductivity_by_axis_within_one_100_nm_grain_W_per_m_K": {"a": 26, "b": 28, "c": 25}, "frequency_below_which_heat_is_carried_in_100_nm_grains_cm-1": {"50%": 184, "90%": 299}, "percent_of_heat_by_the_lowest_three_branches_in_100_nm_grains": 65, "lattice_thermal_diffusivity_mm2_per_s": 17, "isochoric_heat_capacity_MJ_per_m3_K": 2.54, "heat_carriers": {"median_free_path_nm": 50, "median_speed_km_per_s": 4.0, "median_lifetime_ps": 13, "percent_of_heat_capacity_that_carries_half_the_heat": 5.4}, "frequency_below_which_heat_is_carried_cm-1": {"50%": 163, "90%": 280}, "percent_of_heat_by_frequency_cm-1": {"0 to 50": 9, "50 to 100": 16, "100 to 150": 18, "150 to 200": 25, "200 to 250": 15, "250 to 300": 9, "300 to 350": 5, "over 350": 1}, "percent_of_heat_by_branch": {"1": 28, "2": 22, "3": 24, "4": 8, "5": 6, "6": 3, "7 to 18": 10}, "modes_that_carry_the_most_heat": [{"branch": 3, "at": "q = (0, 0, 1/13)", "equivalent_wavevectors": 2, "frequency_cm-1": 46, "speed_km_per_s": 8.3, "lifetime_ps": 100, "percent_of_heat": 1.2}, {"branch": 1, "at": "q = (1/17, 0, 1/13)", "equivalent_wavevectors": 4, "frequency_cm-1": 30, "speed_km_per_s": 3.6, "lifetime_ps": 270, "percent_of_heat": 1.1}, {"branch": 3, "at": "q = (0, 1/11, 1/13)", "equivalent_wavevectors": 4, "frequency_cm-1": 68, "speed_km_per_s": 8.6, "lifetime_ps": 49, "percent_of_heat": 1.1}, {"branch": 1, "at": "q = (1/17, 1/11, 1/13)", "equivalent_wavevectors": 8, "frequency_cm-1": 40, "speed_km_per_s": 4.2, "lifetime_ps": 100, "percent_of_heat": 1.0}, {"branch": 3, "at": "q = (1/17, 1/11, 0)", "equivalent_wavevectors": 4, "frequency_cm-1": 63, "speed_km_per_s": 8.0, "lifetime_ps": 42, "percent_of_heat": 0.8}, {"branch": 1, "at": "q = (0, 1/11, 0)", "equivalent_wavevectors": 2, "frequency_cm-1": 25, "speed_km_per_s": 4.7, "lifetime_ps": 230, "percent_of_heat": 0.8}, {"branch": 3, "at": "q = (0, 1/11, 0)", "equivalent_wavevectors": 2, "frequency_cm-1": 50, "speed_km_per_s": 9.1, "lifetime_ps": 58, "percent_of_heat": 0.8}, {"branch": 2, "at": "q = (0, 1/11, 1/13)", "equivalent_wavevectors": 4, "frequency_cm-1": 44, "speed_km_per_s": 5.6, "lifetime_ps": 83, "percent_of_heat": 0.8}], "heat_capacity_weighted_anharmonic_linewidth_percent_of_frequency": 0.22, "cubic_forces_at_classical_thermal_displacements_percent_of_harmonic": 12, "four_phonon_percent_of_heat_carrying_phonons_scattering": 7, "tunnelling_percent_of_conductivity": 0}, "structure": {"cell": {"a": 3.138, "b": 5.537, "c": 4.639}, "sites": [["Fe", "2a", 0, 0.2495, 0], ["P", "2a", 0, 0.6191, 0.1867], ["S", "2a", 0, 0.8722, 0.8239]], "relaxed_in": "r²SCAN", "starting_structure": "a calculated one from the Open Quantum Materials Database"}, "ground_state": {"method": "r²SCAN", "program": "dft", "energy_above_hull_meV_per_atom": 20, "magnetic_order": "antiferromagnetic"}, "notes_on_the_results": {"notes": ["The conductivity would be 9% higher without four-phonon scattering, and 1% lower in the relaxation-time approximation.", "Our own correction for the longest sound waves, which phono3py's mesh samples poorly, gives 5% of the conductivity.", "By the fitted force constants, the lowest optical mode at Γ is 230 cm⁻¹, moving the atoms mostly along a, with 56% of its kinetic energy on Fe, 23% on S and 21% on P; and the lowest mode of the waves that double the cell, at q = (0, 1/2, 0), is 133 cm⁻¹, moving the atoms mostly along a, with 50% of its kinetic energy on Fe and 40% on P. A mode can be low because its atoms are heavy, so these shares needn't show which atom is held most loosely.", "A separate calculation of its harmonic spectrum, by frozen waves, found no imaginary mode at its own wavevectors.", "The remaining notes are on the crystal's structure and ground state.", "The crystal lies 20 meV per atom above another structure of this formula, one from our own calculations in space group P2_1/c."]}, "run_times": {"this_property": ["Drawing of randomly displaced supercells: 2 s on 4 vCPUs (AMD EPYC).", "r²SCAN single point, 122 runs (spin-polarised): from 25 s (36 atoms, 48 k-points) to 4.3 min (60 atoms, 60 k-points) on 16 vCPUs (Intel Xeon), summing to 3.2 h.", "phono3py and FourPhonon, phonon Boltzmann transport with three-phonon scattering and randomly sampled four-phonon processes, after a fit of force constants to given forces (6 atoms, 2,431 three-phonon q-points): 6.8 min on 16 vCPUs (AMD EPYC).", "Together these used 53 vCPU-hours."]}}